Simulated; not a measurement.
{"formula": "Ba2InGaO5", "space_group": "Imma", "property": "point defect", "of": {"defect": "Ga on In's site"}, "method": {"name": "HSE06 supercell at one k-point, with the atoms held where r²SCAN left them after a search in PBEsol, and corrected for its size", "program": "VASP 6.6.1, with our DFT code for the band gap and the permittivities, and pydefect 0.10.1 for the correction", "known_error": "This sort of defect wasn't checked systematically, but donors' levels deeper than 0.1 eV were 0.3 eV from measured ones on average, and anion vacancies' 0.5 eV; it binds localised holes less deeply than our study in r²SCAN, by up to 2 eV in the widest gaps."}, "notes": ["Charges from +2 to −2 were calculated, in a supercell of 90 atoms whose images lie 12.2 Å apart. There, at one mean-value k-point, away from Γ, VASP relaxed 17 defect structures with PBEsol, and then, with r²SCAN, the best at each charge that the defect held. A relaxation stops, often at its first step in the second functional, once it is predicted to gain under 4 meV more in the first or 8 meV in the second, and that gain is counted. One that runs out of steps may have up to 50 meV left. The size correction (after Kumagai and Oba) uses a static permittivity of 14.2 to 20.0 by axis.", "An electron that might trap itself beside it wasn't sought. Only the nearest neighbours are listed, so longer bonds may be left out.", "The remaining notes are on the crystal's structure and ground state.", "The gap of an oxide of Zn, Cd, In or tetravalent Sn in r²SCAN is often half the real one."], "caution": "Some of these results are doubtful; see the notes after them.", "values": {"host_band_gap_eV": 2.91, "stable_charges": [0], "transition_levels": []}, "structure": {"cell": {"a": 5.939, "b": 15.535, "c": 6.136}, "sites": [["Ba", "8h", 0, 0.1191, 0.5057], ["In", "4a", 0, 0, 0], ["Ga", "4e", 0, 0.25, 0.0651], ["O", "4c", 0.25, 0.25, 0.25], ["O", "8g", 0.25, 0.0113, 0.25], ["O", "8h", 0, 0.1459, 0.9296]], "relaxed_in": "r²SCAN", "starting_structure": "a calculated one from the Materials Project"}, "ground_state": {"method": "r²SCAN", "program": "our DFT code", "energy_above_hull_meV_per_atom": 0, "magnetic_order": "none"}, "notes_on_the_results": {"notes": ["VASP then ran HSE06 on two of the defect's structures and on the perfect cell, with the atoms held. Those are the states that were stable in r²SCAN or might become so, and the hybrid hasn't tested any other charge. The valence-band top is the perfect cell's highest level, moved by r²SCAN's step from its k-point to the true top, and the gap of 2.9 eV is HSE06's by our DFT code.", "The defect is neutral at every Fermi level, with no level found in the gap. No positive state was found to be stable in the gap (though the crossing (+1/0) lies only 0.06 eV inside the valence band). No negative state was found to be stable in the gap.", "Counting from the valence-band top, the study from r²SCAN's energies, in the same gap, has (+1/0) at 0.28 eV. That study's energy at a charge of +1 isn't plain r²SCAN's, whose self-interaction tends to spread a carrier. The trapped hole's energy is taken from its orbital, as calculated in the same structure without that carrier.", "At a charge of 0, it has 6 O at 2.00 to 2.32 Å, where In had 6 O at 2.14 to 2.31 Å.", "HSE06 often makes so wide a gap too narrow, by a few tenths of an eV or, in the widest, by over 2 eV, so levels may lie further from one edge or both than is given, and one just inside the true gap may be missed.", "The remaining notes are on the crystal's structure and ground state.", "The crystal's relaxation began in space group Ima2 with 18 atoms in the primitive cell, and ended within 0.03 Å of the higher symmetry of space group Imma."]}, "run_times": {"this_property": ["Our DFT code, r²SCAN single point, 2 runs (18 atoms): 20 s (32 k-points) and 43 s (144 k-points) on 4 vCPUs (AMD EPYC).", "Our DFT code, HSE06 single point (18 atoms, 32 k-points): 62 s on 16 vCPUs (AMD EPYC).", "Our DFT code, r²SCAN single point with band energies (18 atoms, 64 k-points, bands at 4 k-points): 27 s on 4 vCPUs (AMD EPYC).", "Our DFT code, r²SCAN DFPT Γ-point phonons, permittivity and Born charges with their ground state (18 atoms, 64 k-points, further k-points of its own for the field's response): 2.1 min on 16 vCPUs (Intel Xeon).", "pydefect, finite-size charge corrections, 22 runs: 2 to 6 s each on 4 vCPUs, summing to 63 s.", "Its runs, timed or not, include those on the perfect crystal, and the semilocal search for the defect's structures."]}}